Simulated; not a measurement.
{"formula": "Na4Pb", "space_group": "I4/m", "property": "Bader charges", "method": {"name": "r²SCAN, with Bader's analysis of the density", "program": "our DFT code", "known_error": "In our tests on over 100 crystals, our DFT code's and VASP's mean charges of an element differed by 0.01 e in the median, and by about 0.3 e at most, in perchlorates, where our DFT code's match a calculation with all the electrons."}, "notes": ["A Bader charge is not an oxidation state: in a salt it's usually smaller, and in an alloy it also counts how the atoms share the space.", "Our own script averages the atoms' charges, and gives any maximum of the density on a bond between two like atoms of a non-metal or metalloid to those atoms.", "Electrons between the atoms, as in an electride, count as an atom's unless the density has a maximum there.", "The values leave out spin–orbit coupling."], "values": {"mean_charges_e": {"Na": 0.7, "Pb": -2.81}, "mean_basin_volumes_Å3": {"Na": 13.7, "Pb": 94.3}}, "structure": {"cell": {"a": 7.497, "c": 5.304}, "sites": [["Na", "8h", 0.2189, 0.3833, 0], ["Pb", "2a", 0, 0, 0]], "relaxed_in": "r²SCAN", "starting_structure": "a calculated one from the Alexandria database"}, "ground_state": {"method": "r²SCAN", "program": "our DFT code", "energy_above_hull_meV_per_atom": 18, "magnetic_order": "none"}, "run_times": {"this_property": ["Our DFT code, r²SCAN single point with Bader charges (5 atoms, 640 k-points): 13 s on 4 vCPUs (Intel Xeon)."]}}